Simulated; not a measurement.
{"formula": "TaVO4", "space_group": "P2_1/c", "property": "relaxed structure and formation energy", "method": {"name": "r²SCAN+U (U = 1 eV on V)", "program": "dft", "known_error": "On oxides and halides with a U in our tests, it missed measured formation enthalpies by 0.03 eV per atom and volumes by 1% on average. Its competing phases and elements may have used any of our builds. Put on one zero, their energies agreed within 0.13 meV per atom in nine of ten, but about one magnetic run in fifty ended in another state."}, "notes": ["A learned potential took the relaxation's first steps, and DFT finished it. No distortion of lower symmetry was looked for, except any that an order of spins or orbitals brings, so the crystal may be unstable against one.", "The values with spin–orbit coupling rest on a further run, with no atom moved and the spins started along c. All the others leave it out.", "The hull is built from a list of measured and predicted phases of these elements, in the same method. Most of those were relaxed by a learned potential and then loosely by DFT, which in a few left the potential's cell as it was.", "The energies of the metals with a U, and of O₂, F₂ and Cl₂, each have a shift that is fitted to measured formation enthalpies.", "A label such as O1 counts that element's sites, in the structure's order.", "The formation energy is relative to bcc Ta, V's fitted energy and O₂'s fitted energy.", "Its gap is called direct or indirect in the zone of the magnetic cell, which is twice as large as the crystal's primitive cell and folds its bands.", "In our tests on oxides, the gap in r²SCAN with a U missed measured ones by 0.5 eV on average, and was about as often too wide as too narrow.", "r²SCAN+U can choose the wrong magnetic order, or give one to a crystal that really has none."], "caution": "Some of these results are doubtful; see the notes after them.", "values": {"formation_energy_eV_per_atom": -2.951, "energy_above_hull_meV_per_atom": 8, "band_gap_eV": 1.1, "gap_is_direct": false, "least_direct_gap_eV": 1.17, "density_g_per_cm3": 7.35, "volume_Å3_per_atom": 11.14, "magnetic_order": "antiferromagnetic", "kind_of_order_is_decided_in_this_method": true, "net_moment_μB_per_formula_unit": 0.0, "formation_energy_with_spin_orbit_eV_per_atom": -2.949, "band_gap_with_spin_orbit_eV": 1.1, "dimensions_of_bonding": 3, "is_polar": false, "nearest_neighbours_Å": {"Ta–O": 1.97, "V–O": 2.01}, "neighbours": {"Ta": "6 O (2 at 1.97, 2 at 1.98 and 2 at 1.99 Å) [TaO₆ octahedron, angles 83 to 97°]", "V": "6 O (2 at 2.01, 2 at 2.03 and 2 at 2.06 Å) [VO₆ octahedron, angles 80 to 100°]", "O1": "2 Ta at 1.98 and 1.99 Å and 1 V at 2.06 Å", "O2": "1 Ta at 1.97 Å and 2 V at 2.01 and 2.03 Å"}, "shortest_distances_of_other_pairs_Å": {"Ta–V": 3.04, "Ta–Ta": 3.64, "V–V": 3.64}, "lowest_mixture_of_other_formulas": [{"formula": "Ta2O5", "space_group": "C2/c", "share_of_atoms": 0.583, "formation_energy_eV_per_atom": -3.196, "structure_is_by_analogy": true}, {"formula": "V2O3", "space_group": "C2/c", "share_of_atoms": 0.417, "formation_energy_eV_per_atom": -2.517, "structure_is_from": "the Materials Project"}], "energy_above_that_mixture_meV_per_atom": -38}, "structure": {"cell": {"a": 5.603, "b": 4.686, "c": 5.577, "beta": 114.13}, "sites": [["Ta", "2a", 0, 0, 0], ["V", "2d", 0.5, 0, 0.5], ["O", "4e", 0.144, 0.204, 0.3399], ["O", "4e", 0.3417, 0.6963, 0.6444]], "relaxed_in": "r²SCAN+U (U = 1 eV on V)", "before_relaxation": {"source": "a calculated one from the Alexandria database", "space_group": "P2_1/c", "cell": {"a": 5.673, "b": 4.75, "c": 5.648, "beta": 114.12}, "sites": [["Ta", "2a", 0, 0, 0], ["V", "2d", 0.5, 0, 0.5], ["O", "4e", 0.1426, 0.2048, 0.3379], ["O", "4e", 0.3397, 0.6947, 0.6423]]}}, "notes_on_the_results": {"notes": ["Through its 6 O, Ta shares edges with 2 V, and corners with 4 Ta (Ta–O–Ta 133°) and 4 V. Through its 6 O, V shares edges with 2 Ta, and corners with 4 Ta and 4 V (V–O–V 129°).", "The crystal lies 8 meV per atom above another structure of this formula, one from the Materials Project in space group I4_1md. That structure has a formation energy of −2.959 eV per atom and 11.1 Å³ per atom, and is listed with 12 atoms in its primitive cell. On its own mesh of k-points, that structure's gap is 1.3 eV in r²SCAN+U (a full calculation may find another magnetic order, and a gap that differs by about 1 eV).", "Occupations of the d shells' natural orbitals, out of 1 for each spin, with U = 1 eV on V: V, majority 0.97 × 2, 0.28, 0.22, 0.14 and minority 0.21, 0.19, 0.10, 0.07, 0.06.", "The electrons with a U may settle in several states, and this is the lowest that a search found in this cell."]}, "run_times": {"relaxation_and_ground_state": ["The learned potential PET-OMat, first guess at the structure, which DFT may not use (12 atoms): 8 s on 4 vCPUs (Intel Xeon).", "r²SCAN+U single point, 10 runs: from 16 s to 26 s (both of those: 12 atoms, 96 k-points, spin-polarised, light settings) on 4 vCPUs (AMD EPYC), summing to 3.3 min.", "r²SCAN+U single point, 11 runs (spin-polarised): from 9 s (24 atoms, 48 k-points, light settings) to 28 s (24 atoms, 144 k-points) on 16 vCPUs (AMD EPYC), summing to 3.0 min.", "r²SCAN+U search for the lowest filling of the orbitals, 2 runs (spin-polarised, light settings): 21 s (24 atoms, 12 k-points) and 37 s (12 atoms, 3×3×3 k-mesh) on 4 vCPUs (AMD EPYC).", "r²SCAN+U relaxation (12 atoms, 120 k-points, spin-polarised, 6 steps): 20 s on 16 vCPUs (AMD EPYC).", "r²SCAN+U single point with band energies, 4 runs (24 atoms, spin-polarised): from 14 s (24 k-points, bands at 14 k-points) to 37 s (144 k-points, bands at 65 k-points) on 16 vCPUs (AMD EPYC), summing to 1.7 min.", "r²SCAN+U+SOC single point with band energies (24 atoms, 24 k-points, bands at 14 k-points): 1.8 min on 16 vCPUs (AMD EPYC).", "Together these used 2.1 vCPU-hours."]}}